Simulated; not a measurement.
{"formula": "Sm2Bi2Ti3O12", "space_group": "I4/mmm", "property": "phonon spectrum", "method": {"name": "harmonic phonons by finite displacements in r²SCAN", "program": "Our DFT code for the forces and phonopy 4.13 for the interpolation, with our own scripts for the force constants and sums", "known_error": "In our tests of r²SCAN, 11 of 136 crystals with a measured structure had an imaginary mode, and in 7 crystals whose lowest mode was at 20i to 73i cm⁻¹, VASP's lay within 9 cm⁻¹ of it."}, "notes": ["The force constants are from frozen waves at 4 distinct wavevectors, on a superlattice that is at least 7 Å across.", "The LO–TO splitting is from Born charges and ε∞ found by perturbation theory in our DFT code with r²SCAN.", "The zone's boundary is listed only where a wave doubles the cell.", "The dispersion's lines are in the reciprocal axes of the conventional cell, and run from Γ up to the wave that doubles the primitive cell. A point with * is interpolated, which is least sure for the lowest branches, and can make a real mode imaginary. At ζ = 0 the longitudinal modes have their shift for that direction. On a superlattice under 10 Å across, a low mode with * can be off by half or more, as one was in our test of HfVGe.", "A negative frequency is an imaginary one.", "Wavevectors q are in the reciprocal axes of the conventional cell.", "The vibrations are calculated without spin–orbit coupling, which can shift them with such heavy atoms.", "Our tests of these vibrations against measurement had no crystal with a partly filled 4f shell in the core.", "The remaining notes are on the crystal's structure and ground state.", "Sm is calculated as trivalent, with its 4f electrons held in the core, so their moment and levels are left out. Its PAW file is pslibrary's, regenerated with an added f projector that was set by agreement with VASP.", "Sm's empty 4f level may really lie below the conduction band, and narrow the gap.", "The gap in r²SCAN is usually too narrow, unless a real 4f level lies inside it.", "The ground state's values with spin–orbit coupling are our DFT code's without it, plus the changes that VASP finds in r²SCAN, since our DFT code can't add it with our PAW files that hold 4f electrons in the core."], "caution": "Some of these results are doubtful; see the notes after them.", "values": {"has_imaginary_modes": true, "most_imaginary_frequency_cm-1": -263, "most_imaginary_at": "q = (1/2, 1/2, 0)", "highest_frequency_cm-1": 931, "optical_frequencies_at_gamma_cm-1": [-91, -91, -39, -39, 24, 24, 46, 46, 61, 99, 99, 105, 129, 129, 153, 153, 165, 165, 169, 180, 180, 213, 213, 222, 226, 226, 226, 260, 260, 277, 277, 293, 293, 310, 312, 332, 332, 368, 423, 474, 497, 497, 511, 533, 598, 598, 600, 600, 649, 661, 661, 710, 807, 839], "frequencies_at_zone_boundary_cm-1": {"q = (1/2, 1/2, 0)": [-263, -208, -208, -88, -79, -36, 41, 89, 90, 91, 97, 102, 104, 105, 106, 107, 108, 145, 169, 170, 189, 215, 217, 236, 258, 265, 265, 315, 336, 337, 350, 350, 393, 393, 414, 414, 435, 438, 438, 458, 458, 502, 502, 504, 507, 529, 535, 535, 540, 548, 564, 659, 692, 693, 834, 837, 931], "q = (1/2, 0, 1/2)": [-183, -7, 30, 49, 49, 60, 70, 71, 72, 92, 103, 130, 136, 145, 149, 150, 156, 159, 162, 199, 206, 221, 226, 228, 235, 236, 270, 290, 307, 321, 330, 336, 363, 363, 374, 393, 404, 420, 430, 435, 435, 445, 472, 488, 499, 527, 560, 561, 570, 573, 588, 647, 667, 668, 792, 797, 877], "q = (0, 0, 1)": [-91, -91, -33, -33, -23, -23, 30, 30, 48, 48, 51, 51, 99, 99, 113, 119, 119, 153, 168, 169, 169, 184, 186, 186, 205, 205, 225, 226, 229, 229, 259, 259, 278, 278, 292, 292, 310, 312, 332, 332, 423, 458, 497, 497, 511, 511, 568, 598, 598, 600, 600, 661, 661, 710, 743, 839, 839]}, "dispersion_cm-1": {"(ζ, 0, 0)": {"ζ = 0": [-91, -54, -39, 0, 0, 0, 24, 24, 46, 46, 61, 61, 99, 105, 129, 129, 132, 153, 153, 165, 169, 169, 180, 180, 213, 213, 222, 226, 226, 260, 260, 260, 277, 293, 293, 310, 312, 326, 332, 368, 423, 474, 481, 497, 497, 511, 533, 598, 600, 600, 621, 649, 661, 710, 777, 807, 839], "ζ = 1/2*": [-183, -6, 30, 49, 49, 60, 70, 71, 73, 92, 103, 130, 137, 142, 150, 153, 154, 159, 162, 199, 206, 221, 226, 228, 235, 236, 270, 290, 307, 321, 329, 336, 363, 363, 374, 393, 404, 419, 430, 435, 435, 445, 472, 487, 499, 527, 560, 561, 570, 573, 588, 647, 667, 668, 792, 797, 877], "ζ = 1": [-91, -91, -33, -33, -23, -23, 30, 30, 48, 48, 51, 51, 99, 99, 113, 119, 119, 153, 168, 169, 169, 184, 186, 186, 205, 205, 225, 226, 229, 229, 259, 259, 278, 278, 292, 292, 310, 312, 332, 332, 423, 458, 497, 497, 511, 511, 568, 598, 598, 600, 600, 661, 661, 710, 743, 839, 839]}, "(ζ, ζ, 0)": {"ζ = 0": [-91, -54, -39, 0, 0, 0, 24, 24, 46, 46, 61, 61, 99, 105, 129, 129, 132, 153, 153, 165, 169, 169, 180, 180, 213, 213, 222, 226, 226, 260, 260, 260, 277, 293, 293, 310, 312, 326, 332, 368, 423, 474, 481, 497, 497, 511, 533, 598, 600, 600, 621, 649, 661, 710, 777, 807, 839], "ζ = 1/4*": [-130, -110, -100, -34, 17, 38, 50, 61, 61, 87, 90, 94, 99, 100, 151, 153, 167, 170, 171, 183, 195, 207, 225, 229, 258, 289, 294, 298, 312, 328, 332, 333, 337, 345, 347, 383, 387, 397, 410, 411, 422, 449, 457, 489, 490, 518, 527, 566, 567, 570, 586, 658, 675, 701, 803, 805, 875], "ζ = 1/2": [-263, -208, -208, -88, -79, -36, 41, 89, 90, 91, 97, 102, 104, 105, 106, 107, 108, 145, 169, 170, 189, 215, 217, 236, 258, 265, 265, 315, 336, 337, 350, 350, 393, 393, 414, 414, 435, 438, 438, 458, 458, 502, 502, 504, 507, 529, 535, 535, 540, 548, 564, 659, 692, 693, 834, 837, 931]}, "(0, 0, ζ)": {"ζ = 0": [-91, -91, -39, -39, 0, 0, 0, 24, 24, 46, 46, 78, 99, 99, 105, 129, 129, 153, 165, 165, 169, 180, 180, 184, 213, 213, 225, 226, 226, 226, 260, 260, 277, 277, 293, 293, 310, 312, 332, 332, 423, 459, 497, 497, 511, 511, 568, 598, 598, 600, 600, 661, 661, 710, 743, 839, 839], "ζ = 1/2*": [-91, -91, -37, -37, -16, -16, 25, 28, 28, 48, 48, 68, 99, 99, 109, 124, 124, 153, 168, 168, 168, 182, 182, 184, 209, 209, 225, 226, 227, 227, 259, 259, 277, 277, 293, 293, 310, 312, 332, 332, 423, 459, 497, 497, 511, 511, 568, 598, 598, 600, 600, 661, 661, 710, 743, 839, 839], "ζ = 1": [-91, -91, -33, -33, -23, -23, 30, 30, 48, 48, 51, 51, 99, 99, 113, 119, 119, 153, 168, 169, 169, 184, 186, 186, 205, 205, 225, 226, 229, 229, 259, 259, 278, 278, 292, 292, 310, 312, 332, 332, 423, 458, 497, 497, 511, 511, 568, 598, 598, 600, 600, 661, 661, 710, 743, 839, 839]}}, "density_of_states": {"bin_width_cm-1": 50, "percent_of_modes": [5, 10, 7, 9, 7, 6, 7, 7, 6, 5, 6, 6, 0, 5, 1, 1, 2, 1, 0], "percent_imaginary": 5.9}, "mean_frequency_cm-1": null, "zero_point_energy_meV_per_atom": null, "vibrational_entropy_J_per_K_mol_atoms": null, "isochoric_heat_capacity_J_per_K_mol_atoms": null}, "structure": {"cell": {"a": 3.793, "c": 32.663}, "sites": [["Sm", "4e", 0, 0, 0.4343], ["Bi", "4e", 0, 0, 0.289], ["Ti", "2a", 0, 0, 0], ["Ti", "4e", 0, 0, 0.1271], ["O", "4c", 0, 0.5, 0], ["O", "4d", 0, 0.5, 0.25], ["O", "4e", 0, 0, 0.0587], ["O", "4e", 0, 0, 0.1815], ["O", "8g", 0, 0.5, 0.1136]], "relaxed_in": "r²SCAN", "starting_structure": "a calculated one from the Materials Project"}, "ground_state": {"method": "r²SCAN", "program": "our DFT code", "energy_above_hull_meV_per_atom": 35, "magnetic_order_without_4f_moments": "none"}, "notes_on_the_results": {"notes": ["There are imaginary modes at 4 of the 4 wavevectors that were calculated. The lowest calculated mode is 263i cm⁻¹ at q = (1/2, 1/2, 0). It has 100% of its kinetic energy on O, and moves the atoms mostly perpendicular to c. O moves furthest. So the crystal would distort at 0 K.", "The optical frequencies at Γ are without the shift of the longitudinal modes, which takes none above the highest.", "The sums over the modes don't count as values, since they need every mode to be real. With every imaginary mode, which is 5.9% of all, taken as a real one of the same size, the sums over the zone give a mean frequency of 324 cm⁻¹, a zero-point energy of 60.3 meV per atom, and at 298 K an entropy of 24.7 and a heat capacity of 19.7 J/(K·mol of atoms). The lowest gap in the spectrum runs from 621 to 647 cm⁻¹."]}, "run_times": {"this_property": ["Our DFT code, r²SCAN single point (19 atoms, 200 k-points): 28 s on 4 vCPUs (AMD EPYC).", "Our DFT code, r²SCAN single point, 56 runs: from 26 s (19 atoms, 200 k-points) to 73 s (38 atoms, 100 k-points) on 16 vCPUs (AMD EPYC), summing to 47 min.", "Our DFT code, r²SCAN DFPT permittivity and Born charges with their ground state (19 atoms, 81 k-points, 400-point k-mesh for the field's response in a reduced basis): 2.3 min on one H100 GPU.", "phonopy, phonon spectrum and thermal properties from given force constants (19 atoms): 6 s on 4 vCPUs (AMD EPYC).", "phonopy, phonon density of states from given force constants (19 atoms): 4 s on 4 vCPUs (AMD EPYC).", "phonopy, phonon dispersion from given force constants (19 atoms): 2 s on 4 vCPUs (AMD EPYC).", "Together these used 13 vCPU-hours and 2.3 min of an H100."]}}